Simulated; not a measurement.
{"formula": "Ba2Ru3O8", "space_group": "C2/m", "property": "lattice thermal conductivity", "of": {"temperature_K": 600}, "method": {"name": "the phonons' Boltzmann equation by relaxation times, with three-phonon and isotope scattering but none by spins, and wave-like tunnelling between branches, on forces from r²SCAN", "program": "The DFT code and phono3py 4.13, with our own scripts for the force constants", "known_error": "In our tests near 300 K, some in PBEsol, crystals that were too anharmonic for this method or had imaginary modes came out at 0.3 to 4 times the measured value."}, "notes": ["The crystal is taken as perfectly ordered, and any mixing of its elements on one kind of site, as in a solid solution, would usually lower the conductivity, and greatly if their masses differ widely.", "An element's sites are numbered in the order in which the structure lists them.", "Wavevectors q are in the reciprocal axes of the conventional cell.", "The remaining notes are on the crystal's structure and ground state.", "r²SCAN can choose the wrong magnetic order, or give one to a crystal that really has none."], "caution": "Some of these results are doubtful; see the notes after them.", "structure": {"cell": {"a": 12.1, "b": 6.38, "c": 5.374, "beta": 110.41}, "sites": [["Ba", "4i", 0.2828, 0, 0.822], ["Ru", "2a", 0, 0, 0], ["Ru", "4h", 0, 0.2553, 0.5], ["O", "4i", 0.0884, 0, 0.3999], ["O", "4i", 0.402, 0, 0.5134], ["O", "8j", 0.0894, 0.2137, 0.8784]], "relaxed_in": "r²SCAN", "starting_structure": "a calculated one from the Alexandria database"}, "values": {"conductivity_W_per_m_K": null}, "ground_state": {"method": "r²SCAN", "program": "dft", "energy_above_hull_meV_per_atom": 67, "magnetic_order": "antiferromagnetic"}, "notes_on_the_results": {"notes": ["The conductivity isn't settled, since the fitted force constants give imaginary phonons, among them one of 12i cm⁻¹ at q = (1/3, 0, −1/12) (in the Brillouin zone of C2/m), moving the atoms mostly along b, with 43% of its kinetic energy on Ru (29% on Ru2 and 14% on Ru1), 37% on Ba and 19% on O, so the crystal may be unstable at 0 K in this method, though the error from the fit or the k-points can be as large in a soft mode.", "With the imaginary modes simply left out, phono3py gives 3.1 W/(m K) at 600 K, as a mean over directions, with principal values from 2.3 to 3.9. That is by relaxation times and tunnelling, and without four-phonon scattering. It may be far off, and counts as no value. In our test in DFT, five real crystals with modes of up to 110i cm⁻¹ came out at 0.3 to 1.9 times their measured conductivities.", "The forces are those of the antiferromagnetic state that was calculated, at 0 K. Its spins then have less symmetry than the crystal, so the fit averages the force constants over their domains, and misses the harmonic forces by 1.5%. Heat that the spins carry is left out, and so is their scattering of phonons. That scattering would lower the lattice's part, above all where the spins are disordered. In our test at 300 K, MnF₂, MnO and MnTe, and NiO and Fe₂O₃ with a U, came out at 0.7 to 1.4 times their measured conductivities, but Cr₂O₃ at 3.4 times.", "A separate calculation of its harmonic spectrum, by frozen waves, found no imaginary mode at its own wavevectors.", "The remaining notes are on the crystal's structure and ground state.", "In its magnetic order, a distortion strains the crystal by up to 0.4% and shifts atoms by up to 0.03 Å, which is averaged out in the structure that is given.", "Without a U, the gap in r²SCAN of a compound with moments on an open d shell can be several times too narrow.", "The ground state leaves out spin–orbit coupling, which is strong on Ru, and can change or remove the moments, and with them the order and any gap."]}, "run_times": {"this_property": ["Drawing of randomly displaced supercells: 2 s on 4 vCPUs (Intel Xeon).", "r²SCAN single point, 58 runs (spin-polarised): from 42 s (78 atoms, 6 k-points) to 9.0 min (130 atoms, 6 k-points) on 16 vCPUs (AMD EPYC), summing to 2.5 h.", "PBEsol+U single point, 2 runs (26 atoms, 24 k-points, spin-polarised): 23 to 25 s each on 4 vCPUs (AMD EPYC).", "PBEsol+U single point (26 atoms, 105 k-points, spin-polarised): 21 s on 16 vCPUs (AMD EPYC).", "PBEsol+U search for the lowest filling of the orbitals (26 atoms, 8 k-points, spin-polarised, light settings): 3.6 min on 4 vCPUs (AMD EPYC).", "PBEsol+U relaxation (26 atoms, 24 k-points, spin-polarised, 7 steps): 26 s on 16 vCPUs (AMD EPYC).", "PBEsol+U single point with band energies, 2 runs (26 atoms, 105 k-points, spin-polarised): 29 s (bands at 52 k-points) and 54 s (bands at 108 k-points) on 16 vCPUs (AMD EPYC).", "PBEsol+U DFPT permittivity and Born charges with their ground state (26 atoms, 72 k-points, 144-point k-mesh for the field's response in a reduced basis, spin-polarised): 9.1 min on 32 vCPUs (AMD EPYC).", "phono3py, harmonic phonons, after a fit of force constants to given forces (13 atoms, 630 q-points): 68 s on 16 vCPUs (Intel Xeon).", "phono3py, phonon Boltzmann transport by relaxation times with three-phonon scattering, after a fit of force constants to given forces (13 atoms, 630 q-points): 3.6 min on 16 vCPUs (Intel Xeon).", "Together these used 47 vCPU-hours."]}}